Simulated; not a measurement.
{"formula": "TiSnO4", "space_group": "Cm", "property": "Seebeck coefficient against doping and temperature", "of": {"carriers": "holes"}, "method": {"name": "Boltzmann equation at a constant relaxation time, on HSE06's bands with spin–orbit coupling, as our own script fitted them to its levels and r²SCAN's", "program": "The DFT code and BoltzTraP2 26.3.1"}, "notes": ["BoltzTraP2 interpolated the bands from 103 k-points that symmetry leaves distinct, and misses further points near the edges by about 1 meV.", "Each mass is that of one parabolic band with as many holes and the same conductivity or Seebeck coefficient.", "The values without an axis are for grains of all orientations side by side. In so low a symmetry the axes are the conductivity's principal ones, which are found anew at each doping and temperature.", "While one sign of carrier conducts, the coefficient depends on how the relaxation time changes with energy, and not on its length. The second set of values has scattering in proportion to the density of states, which in doped crystals missed measurements by more, nearly always falling short, and sometimes had the wrong sign.", "The highest power factor is sought among the dopings of 10¹⁷ to 10²¹ per cm³ that give the coefficient the carriers' own sign, and leave the Fermi level within 0.5 eV of the gap.", "Doping only moves the Fermi level in the static crystal's bands, which is crude at 10²¹ per cm³. Phonon drag and polarons are left out, and whether the crystal can be so doped or so heated isn't calculated.", "The remaining notes are on the crystal's structure and ground state.", "The gap in r²SCAN is typically 20 to 30% too narrow, by our tests."], "caution": "Some of these results are doubtful; see the notes after them.", "values": {"net_doping_per_cm3": [1e+18, 1e+19, 1e+20, 1e+21], "seebeck_coefficient_microvolt_per_K": {"300 K": [555, 358, 172, 51], "600 K": [646, 448, 255, 95], "900 K": [701, 502, 307, 131]}, "seebeck_coefficient_with_scattering_by_density_of_states_microvolt_per_K": {"300 K": [502, 306, 129, 22], "600 K": [591, 393, 201, 49], "900 K": [641, 443, 248, 76]}, "seebeck_coefficient_by_axis_microvolt_per_K": {"best conducting": {"300 K": [556, 359, 174, 53], "600 K": [650, 452, 258, 100], "900 K": [706, 508, 312, 137]}, "second": {"300 K": [554, 357, 171, 47], "600 K": [642, 444, 250, 87], "900 K": [692, 494, 298, 121]}, "third": {"300 K": [554, 357, 172, 53], "600 K": [648, 450, 257, 99], "900 K": [704, 506, 311, 134]}}, "conductivity_over_relaxation_time_1e18_per_ohm_m_s": {"300 K": [0.017, 0.17, 1.7, 14], "600 K": [0.016, 0.16, 1.6, 14], "900 K": [0.014, 0.14, 1.4, 12]}, "conductivity_over_relaxation_time_by_axis_1e18_per_ohm_m_s": {"best conducting": {"300 K": [0.019, 0.19, 1.9, 16], "600 K": [0.018, 0.18, 1.7, 16], "900 K": [0.016, 0.16, 1.6, 15]}, "second": {"300 K": [0.019, 0.19, 1.8, 15], "600 K": [0.017, 0.17, 1.7, 14], "900 K": [0.015, 0.15, 1.5, 12]}, "third": {"300 K": [0.014, 0.14, 1.3, 11], "600 K": [0.013, 0.13, 1.3, 11], "900 K": [0.012, 0.12, 1.2, 10]}}, "fermi_level_below_the_valence_band_top_eV": {"300 K": [-0.1, -0.04, 0.03, 0.2], "600 K": [-0.26, -0.14, -0.01, 0.19], "900 K": [-0.44, -0.26, -0.08, 0.16]}, "conductivity_mass_in_electron_masses": {"300 K": [1.7, 1.7, 1.7, 2.0], "600 K": [1.8, 1.8, 1.8, 2.1], "900 K": [2.0, 2.0, 2.0, 2.3]}, "seebeck_mass_in_electron_masses": {"300 K": [1.6, 1.6, 1.6, 1.7], "600 K": [1.6, 1.6, 1.6, 1.7], "900 K": [1.7, 1.7, 1.7, 1.7]}, "highest_power_factor_over_relaxation_time_1e10_W_per_m_K2_s": {"300 K": 5.1, "600 K": 13, "900 K": 22}, "doping_at_that_power_factor_per_cm3": {"300 K": 2e+20, "600 K": 5e+20, "900 K": 7e+20}, "seebeck_coefficient_at_that_power_factor_microvolt_per_K": {"300 K": 140, "600 K": 141, "900 K": 154}, "gap_of_these_bands_eV": 3.67}, "structure": {"cell": {"a": 9.078, "b": 6.603, "c": 7.346, "beta": 112.33}, "sites": [["Ti", "2a", 0, 0, 0], ["Ti", "2a", 0.02, 0, 0.5073], ["Ti", "2a", 0.3414, 0, 0.8175], ["Sn", "2a", 0.343, 0, 0.317], ["Sn", "2a", 0.6761, 0, 0.1499], ["Sn", "2a", 0.6811, 0, 0.6532], ["O", "2a", 0.1153, 0, 0.7772], ["O", "2a", 0.2446, 0, 0.5303], ["O", "2a", 0.4383, 0, 0.1052], ["O", "2a", 0.5667, 0, 0.8463], ["O", "2a", 0.7909, 0, 0.4534], ["O", "2a", 0.9136, 0, 0.1893], ["O", "4b", 0.0144, 0.297, 0.4802], ["O", "4b", 0.1692, 0.1922, 0.1442], ["O", "4b", 0.351, 0.3019, 0.829]], "relaxed_in": "r²SCAN", "starting_structure": "a calculated one from the Materials Project"}, "ground_state": {"method": "r²SCAN", "program": "dft", "energy_above_hull_meV_per_atom": 34, "magnetic_order": "none"}, "notes_on_the_results": {"notes": ["The bands are r²SCAN's, corrected by a fit to HSE06's own levels at 38 k-points. Near the edges the fit misses a point that is left out of it by about 4 meV, on average.", "The bands have a gap of 3.67 eV, against a gap of 2.43 eV in r²SCAN with spin–orbit coupling.", "Within 0.3 eV of their top, the valence bands have maxima at Γ (one valley).", "The remaining notes are on the crystal's structure and ground state.", "Another structure of this formula, one from the Materials Project in space group Cmmm, lies 9 meV per atom below the crystal."], "on_the_method": {"known_error": "In our only tests with gaps over 1 eV in r²SCAN, on three oxides and TiCoSb, whose gaps reach 2.2 eV, it fell short of all 14 measured coefficients, typically by a third."}}, "run_times": {"this_property": ["r²SCAN+SOC single point with band energies, 3 runs (18 atoms, 48 k-points): from 19 s (bands at 8 k-points) to 46 s (bands at 70 k-points) on 16 vCPUs (AMD EPYC), summing to 1.7 min.", "Gaussian-process model of a hybrid's correction to the bands, 3 runs: 1 to 4 s each on 4 vCPUs (AMD EPYC), summing to 7 s.", "HSE06+SOC single point with band energies, 2 runs (18 atoms, 18 k-points, light settings): 4.3 min (bands at 12 k-points) and 7.1 min (bands at 18 k-points) on 16 vCPUs (AMD EPYC).", "BoltzTraP2, band interpolation and Boltzmann transport (18 atoms, 32 bands, 103 irreducible k-points): 14 s on 4 vCPUs (AMD EPYC).", "BoltzTraP2, band interpolation and search for valleys (18 atoms, 32 bands, 103 irreducible k-points): 3 s on 4 vCPUs (AMD EPYC).", "Together these used 3.5 vCPU-hours."]}}